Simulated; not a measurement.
{"formula": "Sc8RhSn2", "space_group": "Immm", "property": "a calculation that gave no result", "of": {"calculation": "magnetocrystalline anisotropy", "settings": {"functional": "r2SCAN", "self-consistent": false}}, "method": {"name": "magnetocrystalline anisotropy, for the crystal as relaxed in r²SCAN", "program": "dft"}, "notes": ["The remaining notes are on the crystal's structure and ground state.", "r²SCAN can give a metal moments that are too large, or that the real one lacks, and can choose the wrong order."], "structure": {"cell": {"a": 5.064, "b": 6.564, "c": 14.759}, "sites": [["Sc", "4g", 0, 0.2518, 0], ["Sc", "4i", 0, 0, 0.1857], ["Sc", "8l", 0, 0.2414, 0.3696], ["Rh", "2b", 0, 0.5, 0.5], ["Sn", "4j", 0.5, 0, 0.3144]], "relaxed_in": "r²SCAN", "starting_structure": "a calculated one from the Alexandria database"}, "ground_state": {"method": "r²SCAN", "program": "dft", "energy_above_hull_meV_per_atom": 77, "magnetic_order": "ferromagnetic"}, "notes_on_the_results": {"notes": ["The anisotropy is not settled, since the spins' response to spin–orbit coupling could not be solved."]}, "run_times": {"this_calculation": ["r²SCAN single point with force-theorem magnetic anisotropy, stopped by an error (11 atoms, 243 k-points, spin-polarised): 79 s on 16 vCPUs (Intel Xeon)."]}}